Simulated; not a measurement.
{"formula": "Ca2LaAgF8", "space_group": "I4/mmm", "property": "dielectric response", "method": {"name": "r²SCAN perturbation theory, at 0 K", "program": "dft", "known_error": "In our tests against measurements, in r²SCAN, electronic permittivities under 5, in transition metals' compounds, were typically 10% off (4 crystals), and static ones under 20 were 4% off (85, mostly measured at room temperature)."}, "notes": ["The indices and the reflectance, at normal incidence, hold well below the gap and above the vibrations, and the polarisability is by Clausius and Mossotti's relation. A single permittivity is a mean over directions, and the single index and the reflectance follow from the mean electronic permittivity. The principal indices are listed lowest first, and the birefringence is their spread.", "Tensors have x along a and y in the plane of a and b, and a Born tensor is that of the atom at its site's listed position, with a row for each direction of the field.", "The listed frequencies are harmonic, at Γ and transverse, with each degenerate set given once. Stability away from Γ wasn't calculated.", "The remaining notes are on the crystal's structure and ground state.", "r²SCAN puts Cu's and Ag's filled d levels too high, so such a compound's gap is typically 1 to 2 eV too narrow, and can close."], "structure": {"cell": {"a": 5.569, "c": 11.314}, "sites": [["Ag", "2a", 0, 0, 0], ["Ca", "4d", 0, 0.5, 0.25], ["La", "2b", 0, 0, 0.5], ["F", "16m", 0.2421, 0.2421, 0.3681]], "relaxed_in": "r²SCAN", "starting_structure": "a calculated one, made by putting other elements into a structure from the Materials Project or the Crystallography Open Database and relaxing it with the learned potential PET-OMat"}, "values": {"static_permittivity": 8.3, "electronic_permittivity": 2.41, "ionic_permittivity": 5.89, "refractive_index": 1.55, "principal_refractive_indices": [1.553, 1.553, 1.555], "birefringence": 0.002, "reflectance_below_the_gap": 0.047, "electronic_polarisability_Å3_per_formula_unit": 13.4, "static_permittivity_tensor": [[8.13, 0, 0], [0, 8.13, 0], [0, 0, 8.65]], "electronic_permittivity_tensor": [[2.41, 0, 0], [0, 2.41, 0], [0, 0, 2.42]], "born_charges_e": [{"site": "Ag", "mean": 1.34, "tensor": [[1.36, 0, 0], [0, 1.36, 0], [0, 0, 1.31]]}, {"site": "Ca", "mean": 2.43, "tensor": [[2.37, 0, 0], [0, 2.37, 0], [0, 0, 2.53]]}, {"site": "La", "mean": 3.87, "tensor": [[3.82, 0, 0], [0, 3.82, 0], [0, 0, 3.96]]}, {"site": "F", "mean": -1.26, "tensor": [[-1.24, -0.12, 0.17], [-0.12, -1.24, 0.17], [0.15, 0.15, -1.29]]}], "infrared_active_frequencies_cm-1": [93, 101, 152, 209, 212, 243, 268, 312, 337], "permittivity_that_each_adds": [0.01, 0.3, 0.05, 0.74, 1.53, 2.65, 0.5, 0.07, 0.05], "other_optical_frequencies_cm-1": [101, 128, 151, 152, 163, 189, 195, 243, 268, 311, 316, 325, 340, 352, 421], "highest_polar_longitudinal_frequency_cm-1": 442}, "ground_state": {"method": "r²SCAN", "program": "dft", "energy_above_hull_meV_per_atom": 38, "magnetic_order": "none"}, "notes_on_the_results": {"notes": ["Of the 5.89 that the ions add to the mean permittivity, 2.65 comes from the vibration at 243 cm⁻¹ (kinetic energy 63% F, 24% Ca and 12% La), 1.53 from that at 212 cm⁻¹ (63% F and 33% La) and 0.74 from that at 209 cm⁻¹ (77% F and 19% Ca). The lowest vibration that adds 0.1 or more is at 101 cm⁻¹ (74% Ag and 12% F), and adds 0.30. The polar vibrations' mean frequency, weighted by what each adds and taken over inverse squares, is 208 cm⁻¹.", "The lowest optical vibration's kinetic energy is 71% Ag and 24% La, and the highest one's 100% F.", "The structure's symmetry forbids piezoelectricity."]}, "run_times": {"this_property": ["r²SCAN DFPT Γ-point phonons, permittivity and Born charges with their ground state (12 atoms, 75 k-points, further k-points of its own for the field's response): 70 s on 4 vCPUs (Intel Xeon 6975P-C)."]}}